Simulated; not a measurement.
{"formula": "Cu2HfAl", "space_group": "Fm-3m", "property": "phonon-limited electrical resistivity", "method": {"name": "Harmonic phonons and their coupling to the electrons by linear response in PBEsol, with spin–orbit coupling, and then the Boltzmann equation, whose result our own script scales to the converged plasma energy", "program": "dft", "known_error": "In our tests on 16 heavy metals it gave 0.6 to 1.3 times the measured resistivities, and typically 0.85 times."}, "notes": ["The mesh of phonons stands for a supercell 13 Å wide. The electrons' smearing of 0.4 eV, with which the phonons were calculated, can hide a weak charge-density wave. For the sums over the Fermi surface, the phonons and their coupling were interpolated onto a much denser mesh.", "The wire is a square one along an edge of the cubic cell, whose walls scatter every electron diffusely. Wires in other directions may differ: in our two tests on cubic metals, they gave up to 7% more in NiAl, and about twice as much in ReO₃.", "In our tests on 19 superconductors, which were without spin–orbit coupling, λ in PBEsol missed the value inferred from experiment by a factor of 1.4 on average.", "It's in PBEsol since we don't run r²SCAN's linear response with spin–orbit coupling."], "caution": "Some of these results are doubtful; see the notes after them.", "values": {"resistivity_300K_microohm_cm": 14, "resistivity_rise_300K_percent_per_K": 0.35, "resistivity_77K_microohm_cm": 2.6, "resistivity_of_8nm_wire_along_best_of_three_axes_300K_microohm_cm": 23, "current_weighted_mean_free_path_300K_nm": 8.7, "drude_lifetime_300K_fs": 11, "electronic_thermal_conductivity_by_wiedemann_franz_300K_W_per_m_K": 54, "plasma_energy_eV": 5.7, "root_mean_square_fermi_speed_1e6_m_per_s": 0.76, "states_of_both_spins_at_fermi_level_per_eV_per_atom": 0.31, "electron_phonon_coupling_lambda": 0.33, "transport_electron_phonon_coupling": 0.38, "phonon_energy_below_which_half_of_the_transport_coupling_lies_meV": 9.7, "phonon_energy_below_which_half_of_the_resistivity_at_77K_lies_meV": 7.9}, "structure": {"cell": {"a": 6.16}, "sites": [["Cu", "8c", 0.25, 0.25, 0.25], ["Hf", "4a", 0, 0, 0], ["Al", "4b", 0.5, 0.5, 0.5]], "relaxed_in": "r²SCAN", "starting_structure": "a calculated one from the Materials Project"}, "ground_state": {"method": "r²SCAN", "program": "dft", "energy_above_hull_meV_per_atom": 14, "magnetic_order": "none"}, "notes_on_the_results": {"notes": ["The values aren't for the structure given, but for the one to which it relaxes again in PBEsol without spin–orbit coupling, where its volume is 1.1% smaller.", "In μΩ cm, the resistivity is 1207 times the transport coupling, λ_tr, over the square of the plasma energy in eV, times 0.97 for how fully 300 K excites the phonons, and times 0.99 for the rest: the current favours the states that scatter least, and the bands change within kT of the Fermi level. The rise with temperature and the value at 77 K are by Ziman's formula, which at 77 K lay 10 to 80% above the full Boltzmann equation in our tests.", "The mean free path isn't scaled to the converged plasma energy, and its convergence with the mesh for the Fermi surface wasn't checked. With an eighth of the points on the mesh for the Fermi surface, the resistivity comes out 2% lower, and the wire's differs by 1%. The full mesh's density of states is within 3% of the converged one. The phonons' own mesh wasn't refined. The phonons were calculated directly at none of the wavevectors that would double the primitive cell, so an instability there could be missed."]}, "run_times": {"this_property": ["PBEsol single point (4 atoms, 6×6×6 k-mesh): 2 s on 4 vCPUs (AMD EPYC 9R45).", "PBEsol relaxation, 2 runs (4 atoms): 5 s (9×9×9 k-mesh, 5 steps) and 11 s (15×15×15 k-mesh, 2 steps) on 4 vCPUs (Intel Xeon).", "PBEsol+SOC DFPT electron–phonon coupling with its ground state, Boltzmann resistivity and Eliashberg equations (4 atoms, 9×9×9 k-mesh, 3×3×3 q-mesh, 22×22×22 fine k- and q-mesh): 22 min on 60 vCPUs (Intel Xeon).", "Together these used 22 vCPU-hours."]}}